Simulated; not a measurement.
{"material": "WSi₂ on InAlP₂(110)", "family": "semiconductors under one contact", "design": {"semiconductor": "InAlP2", "face": "(110)", "contact": "WSi2"}, "name": "WSi₂ on InAlP₂(110)", "semiconductor": "InAlP2", "semiconductor_face": "(110)", "contact": "WSi2", "contact_structure": "MoSi₂ type", "contact_space_group": "I4/mmm", "spin": "none, so any magnetic order is left out", "terminating_element": null, "segregated_element": null, "method": "Periodic cells of alternating semiconductor and contact, each with two interfaces and its own orientation of the contact, which takes the strain. The learned potential PET-MAD chose each cell's endings and arrangement. Our DFT code then relaxed all but the semiconductor's middle in r²SCAN (PAW, 480 eV). A barrier joins r²SCAN's Fermi level to the bulk's HSE06 band edges through the electrostatic potential in that middle, with spin–orbit coupling in the valence edge. It and the interface energy are means of the cell's two interfaces. The interface energy is against the bulk semiconductor and the strained contact, whose strain energy is the learned potential's, at the chemical potentials given, which are in the middle of any range that is left free, and against the pure element for any added atoms. That with no reservoir has each cell at the potentials that favour it least, of those that the two crystals allow with the difference between the two mixed elements held as given. A relaxation has settled once its forces are under 0.12 eV/Å and the next step promises under 0.03 eV, or once they are under 0.35 eV/Å and two steps have gained under 0.03 eV.", "check_against_measurements": {"summary": "The calculated electron barriers were compared with 84 published values, for cleanly laid metals and a few silicides on 16 semiconductors, and their difference between two semiconductors under one contact was 0.42 eV off (root mean square), or 0.38 eV without two partly finished cases. Diamond, SiC, GaN and ZnO were then set aside, as their barriers had been 0.6 to 1.2 eV off in separate checks of changing the contact, and on the other eleven it was 0.30 eV off, against 0.58 eV for predicting none, with barriers that were 0.16 eV too low on average, and nearly 0.4 eV on ZnS, ZnTe and CdTe. The difference between two contacts on one III–V crystal was worse than predicting none, and so was that between two nitrides or other such compounds on Si or Ge. On Ge, counting a later comparison, six of the seven contacts that were calculated under 0.35 eV measure 0.49 to 0.60. The ordered alloys, InAs, GaSb, AlSb, AlP, BP, BAs, BeTe, CdSe, the polar faces of CdS, compound contacts on any of these but Si and Ge, hole barriers, interface energies and the effect of changing the face are unchecked.", "properties": {"electron barrier": {"bar": "missed, with an error in a change of 0.42 eV, against a bar of 0.40 and 1.50 for predicting no change, once two partly finished cases are counted", "least_change_taken_as_resolved": "0.45 eV"}}, "failed": {"a barrier's change between two contacts on one III–V crystal": "an error in a change of 0.22 eV, against a bar of 0.40 and 0.17 for predicting no change", "a barrier's change between two nitrides or other such compounds on Si or Ge": "an error in a change of 0.36 eV, against a bar of 0.40 and 0.26 for predicting no change"}}, "notes": ["every interface is clean and at 0 K; the search lets the outer 3 to 4 Å of each crystal mix, which for a reactive metal can take up most or all of the contact, as that may be only 11 Å thick", "the search is short and can miss the lowest arrangement, and the barriers have no image lowering or band bending", "the k-mesh is shifted to leave out the zone's centre, so states at a band's very edge aren't sampled; a negative barrier means that the Fermi level lies in the band, and its size is rough", "VASP supplied the band edges' small steps from the k-mesh to the true extrema, and the spin–orbit shift", "the two mixed elements' chemical potentials differ as the energies of formation of InP and AlP do, or as nearly as the contact allows", "InAlP₂ is an ordered crystal, which stands for the alloy with equal parts"], "electron_barrier_eV": 1.01, "hole_barrier_eV": 1.22, "hse06_band_gap_eV": 2.23, "interface_energy_J_per_m2": 2.02, "interface_energy_with_no_reservoir_J_per_m2": 2.04, "values_are": "means over the cells", "cells_without_a_result": 0, "barrier_standard_error_eV": 0.07, "barrier_standard_error_is": "from the 0.14 eV by which such a contact's cells usually scatter", "chemical_potentials_against_the_elements_eV": {"In": -0.36, "Al": -1.1, "P": -0.36, "W": -0.47, "Si": -0.23}, "cells": [{"contact_face": "(110)", "contact_strains_percent": [2.3, 0.8], "area_angstrom2": 91.3, "formula": "Al24In28P52Si60W30", "electron_barrier_eV": 1.1, "hole_barrier_eV": 1.14, "interface_energy_J_per_m2": 1.97, "k_mesh": [4, 2, 1], "largest_force_eV_per_angstrom": 0.107, "relaxation_settled": true, "thickest_mixed_layer_angstrom": 0.0, "contact_atoms": 90, "contact_atoms_over_3.6_angstrom_from_the_semiconductors": 60, "structure_from_the_learned_potential": {"lattice_angstrom": [[-8.024, 0.0, 0.0], [-4.012, -11.384, 0.0], [-2.038, -2.288, 40.126]], "species": ["Si", "Si", "Si", "Si", "Si", "Si", "Si", "Si", "Si", "W", "Si", "W", "W", "W", "W", "Si", "Si", "W", "Si", "Si", "Si", "W", "Si", "W", "W", "Si", "Si", "W", "Si", "Si", "P", "P", "P", "In", "In", "In", "In", "P", "P", "P", "Al", "Al", "P", "Al", "P", "Al", "In", "In", "In", "In", "P", "P", "P", "P", "Al", "P", "Al", "P", "Al", "P", "Al", "P", "In", "In", "In", "In", "P", "P", "P", "P", "Al", "P", "Al", "P", "Al", "P", "Al", "P", "In", "In", "In", "In", "P", "P", "P", "P", "Al", "P", "Al", "P", "Al", "P", "Al", "P", "In", "In", "In", "In", "P", "P", "P", "P", "Al", "P", "Al", "P", "Al", "P", "Al", "P", "P", "P", "P", "P", "In", "In", "In", "In", "P", "Al", "Al", "P", "Al", "Al", "P", "P", "P", "In", "In", "In", "In", "P", "P", "P", "Si", "Si", "W", "Si", "Si", "W", "W", "Si", "W", "Si", "Si", "Si", "W", "Si", "Si", "W", "W", "W", "W", "Si", "W", "Si", "Si", "Si", "Si", "Si", "Si", "Si", "Si", "Si", "Si", "Si", "Si", "Si", "Si", "W", "W", "W", "W", "W", "Si", "Si", "Si", "Si", "Si", "Si", "Si", "Si", "Si", "Si", "W", "W", "W", "W", "W", "Si", "Si", "Si", "Si", "Si"], "cartesian_positions_angstrom": [[-1.07, -1.466, -16.696], [-7.777, -8.348, -16.681], [-11.78, -10.619, -16.686], [-7.786, -3.798, -16.673], [-9.097, -6.022, -16.673], [-9.073, -10.59, -16.661], [-5.091, -8.327, -16.675], [-5.094, -3.772, -16.663], [-3.766, -6.05, -16.658], [-10.462, -8.33, -16.729], [-3.759, -1.479, -16.616], [-6.413, -10.596, -16.727], [-6.426, -1.508, -16.708], [-6.437, -6.047, -16.716], [-2.428, -3.774, -16.698], [-1.809, -2.581, -14.575], [-9.81, -7.185, -14.553], [-8.447, -9.438, -14.513], [-7.094, -7.177, -14.505], [-7.098, -2.663, -14.5], [-5.75, -0.338, -14.461], [-0.384, -0.408, -14.477], [-11.108, -9.496, -14.455], [-4.455, -2.615, -14.444], [-4.427, -7.167, -14.476], [-5.738, -9.576, -14.444], [-5.768, -4.946, -14.38], [-8.471, -4.941, -14.398], [-3.113, -4.875, -14.352], [-3.088, -0.296, -14.04], [-8.174, -6.426, -12.132], [-3.562, -1.488, -12.064], [-7.976, -1.126, -12.07], [-9.9, -8.5, -12.018], [-6.389, -8.398, -11.986], [-1.518, -3.184, -11.964], [-5.903, -2.638, -11.924], [-4.11, -7.192, -11.954], [-6.101, -10.102, -10.086], [-9.969, -10.116, -10.042], [-8.04, 0.088, -10.075], [-4.012, -0.097, -10.075], [-5.965, -4.329, -10.036], [-4.046, -5.743, -10.082], [-2.037, -4.465, -9.898], [-7.989, -5.575, -9.946], [-6.01, -8.571, -8.04], [-10.0, -8.538, -8.034], [-6.024, -2.818, -7.997], [-2.017, -2.808, -7.994], [-8.033, -1.25, -8.063], [-4.01, -7.008, -8.037], [-4.02, -1.286, -8.014], [-7.983, -6.99, -8.028], [-8.024, -5.692, -6.018], [-10.03, -10.09, -6.018], [-4.012, -5.692, -6.018], [-6.018, -10.09, -6.018], [-4.012, 0.0, -6.018], [-6.018, -4.398, -6.018], [-8.024, 0.0, -6.018], [-2.006, -4.398, -6.018], [-10.03, -8.538, -4.012], [-6.018, -8.538, -4.012], [-6.018, -2.846, -4.012], [-2.006, -2.846, -4.012], [-8.024, -6.986, -4.012], [-4.012, -6.986, -4.012], [-4.012, -1.294, -4.012], [-8.024, -1.294, -4.012], [-8.024, -5.692, -2.006], [-10.03, -10.09, -2.006], [-4.012, -5.692, -2.006], [-6.018, -10.09, -2.006], [-4.012, 0.0, -2.006], [-6.018, -4.398, -2.006], [-8.024, 0.0, -2.006], [-2.006, -4.398, -2.006], [-10.03, -8.538, 0.0], [-6.018, -8.538, 0.0], [-6.018, -2.846, 0.0], [-2.006, -2.846, 0.0], [-8.024, -6.986, 0.0], [-4.012, -6.986, 0.0], [-4.012, -1.294, 0.0], [-8.024, -1.294, 0.0], [-8.024, -5.692, 2.006], [-10.03, -10.09, 2.006], [-4.012, -5.692, 2.006], [-6.018, -10.09, 2.006], [-4.012, 0.0, 2.006], [-6.018, -4.398, 2.006], [-8.024, 0.0, 2.006], [-2.006, -4.398, 2.006], [-10.03, -8.538, 4.012], [-6.018, -8.538, 4.012], [-6.018, -2.846, 4.012], [-2.006, -2.846, 4.012], [-8.024, -6.986, 4.012], [-4.012, -6.986, 4.012], [-4.012, -1.294, 4.012], [-8.024, -1.294, 4.012], [-8.024, -5.692, 6.018], [-10.03, -10.09, 6.018], [-4.012, -5.692, 6.018], [-6.018, -10.09, 6.018], [-4.012, 0.0, 6.018], [-6.018, -4.398, 6.018], [-8.024, 0.0, 6.018], [-2.006, -4.398, 6.018], [-7.994, -1.296, 8.031], [-4.021, -1.317, 8.036], [-8.042, -6.984, 8.009], [-4.03, -6.948, 8.06], [-6.038, -8.504, 7.996], [-10.045, -8.516, 8.001], [-1.987, -2.846, 8.034], [-6.022, -2.88, 8.04], [-6.069, -10.162, 9.899], [-8.006, 0.118, 9.951], [-4.065, -0.062, 10.087], [-9.992, -10.024, 10.042], [-4.046, -5.609, 10.068], [-8.04, -5.796, 10.069], [-1.962, -4.434, 10.033], [-6.119, -4.42, 10.077], [-4.133, -1.52, 11.956], [-9.933, -8.32, 11.92], [-5.543, -8.887, 11.967], [-6.418, -2.722, 11.983], [-1.893, -2.826, 12.014], [-3.988, -6.818, 12.066], [-7.59, -7.186, 12.063], [-8.2, -0.733, 12.135], [-7.129, -5.986, 14.032], [-7.156, -10.57, 14.351], [-4.487, -10.633, 14.396], [-9.808, -10.64, 14.38], [-5.763, -3.884, 14.448], [-4.455, -1.476, 14.477], [-8.495, -8.309, 14.445], [-3.116, -3.804, 14.454], [-4.424, -6.102, 14.475], [-9.789, -6.035, 14.463], [-3.114, -8.358, 14.499], [-7.124, -1.49, 14.501], [-8.476, -3.746, 14.511], [-1.818, -1.496, 14.549], [-5.853, -8.272, 14.578], [-6.472, -9.469, 16.699], [-6.472, -0.359, 16.713], [-10.471, -7.204, 16.708], [-6.444, -4.907, 16.727], [-7.804, -7.175, 16.617], [-2.47, -2.643, 16.728], [-3.799, -0.362, 16.66], [-9.137, -9.467, 16.66], [-5.124, -2.638, 16.674], [-9.105, -4.902, 16.66], [-1.106, -0.333, 16.668], [-3.807, -9.495, 16.671], [-3.79, -4.932, 16.687], [-7.81, -2.662, 16.681], [-5.115, -7.16, 16.696], [-3.117, -3.774, 18.944], [-7.126, -6.05, 18.935], [-7.13, -10.601, 18.939], [-3.11, -8.324, 18.933], [-7.124, -1.499, 18.936], [-4.454, -6.065, 18.948], [-8.47, -8.336, 18.927], [-4.462, -1.503, 18.943], [-4.464, -10.611, 18.932], [-8.477, -3.784, 18.941], [-1.792, -1.514, 18.939], [-5.805, -3.796, 18.936], [-5.807, -8.344, 18.938], [-9.808, -6.071, 18.931], [-9.813, -10.624, 18.935], [-5.121, -2.638, 21.189], [-9.128, -4.914, 21.189], [-9.128, -9.467, 21.18], [-5.124, -7.189, 21.187], [-1.11, -0.359, 21.178], [-6.464, -4.925, 21.196], [-10.48, -7.201, 21.189], [-6.473, -0.368, 21.184], [-6.468, -9.473, 21.182], [-2.448, -2.652, 21.181], [-3.799, -0.383, 21.195], [-7.802, -2.658, 21.196], [-7.808, -7.212, 21.185], [-3.8, -4.932, 21.193], [-3.798, -9.485, 21.181]]}, "structure_relaxed_in_r2scan": {"lattice_angstrom": [[-8.024, 0.0, 0.0], [-4.012, -11.384, 0.0], [-2.03, -2.304, 40.129]], "species": ["Si", "Si", "Si", "Si", "Si", "Si", "Si", "Si", "Si", "W", "Si", "W", "W", "W", "W", "Si", "Si", "W", "Si", "Si", "Si", "W", "Si", "W", "W", "Si", "Si", "W", "Si", "Si", "P", "P", "P", "In", "In", "In", "In", "P", "P", "P", "Al", "Al", "P", "Al", "P", "Al", "In", "In", "In", "In", "P", "P", "P", "P", "Al", "P", "Al", "P", "Al", "P", "Al", "P", "In", "In", "In", "In", "P", "P", "P", "P", "Al", "P", "Al", "P", "Al", "P", "Al", "P", "In", "In", "In", "In", "P", "P", "P", "P", "Al", "P", "Al", "P", "Al", "P", "Al", "P", "In", "In", "In", "In", "P", "P", "P", "P", "Al", "P", "Al", "P", "Al", "P", "Al", "P", "P", "P", "P", "P", "In", "In", "In", "In", "P", "Al", "Al", "P", "Al", "Al", "P", "P", "P", "In", "In", "In", "In", "P", "P", "P", "Si", "Si", "W", "Si", "Si", "W", "W", "Si", "W", "Si", "Si", "Si", "W", "Si", "Si", "W", "W", "W", "W", "Si", "W", "Si", "Si", "Si", "Si", "Si", "Si", "Si", "Si", "Si", "Si", "Si", "Si", "Si", "Si", "W", "W", "W", "W", "W", "Si", "Si", "Si", "Si", "Si", "Si", "Si", "Si", "Si", "Si", "W", "W", "W", "W", "W", "Si", "Si", "Si", "Si", "Si"], "cartesian_positions_angstrom": [[-1.076, -1.424, -16.69], [-7.794, -8.306, -16.649], [-11.78, -10.572, -16.679], [-7.78, -3.753, -16.673], [-9.099, -5.979, -16.644], [-9.079, -10.555, -16.65], [-5.106, -8.283, -16.662], [-5.108, -3.738, -16.664], [-3.775, -6.005, -16.651], [-10.463, -8.285, -16.699], [-3.783, -1.453, -16.619], [-6.419, -10.563, -16.691], [-6.424, -1.467, -16.715], [-6.45, -6.004, -16.696], [-2.44, -3.732, -16.685], [-1.792, -2.551, -14.569], [-9.806, -7.131, -14.5], [-8.448, -9.416, -14.483], [-7.067, -7.121, -14.408], [-7.094, -2.597, -14.49], [-5.76, -0.315, -14.458], [-0.386, -0.362, -14.505], [-11.11, -9.459, -14.449], [-4.478, -2.576, -14.422], [-4.432, -7.125, -14.494], [-5.736, -9.527, -14.429], [-5.766, -4.909, -14.386], [-8.481, -4.864, -14.386], [-3.13, -4.83, -14.351], [-3.081, -0.254, -14.037], [-8.214, -6.367, -12.214], [-3.512, -1.483, -12.11], [-7.942, -1.123, -12.081], [-9.942, -8.525, -12.031], [-6.492, -8.566, -11.994], [-1.472, -3.198, -11.972], [-5.873, -2.609, -11.904], [-4.197, -7.263, -11.951], [-6.11, -10.142, -10.022], [-9.963, -10.118, -10.041], [-8.032, 0.069, -10.069], [-4.018, -0.13, -10.06], [-5.964, -4.333, -10.047], [-4.061, -5.78, -10.105], [-2.045, -4.484, -9.919], [-7.983, -5.579, -9.971], [-6.014, -8.56, -8.033], [-10.005, -8.541, -8.042], [-6.028, -2.834, -8.001], [-2.008, -2.824, -8.008], [-8.027, -1.265, -8.055], [-4.012, -7.007, -8.037], [-4.024, -1.315, -8.006], [-7.992, -6.985, -8.04], [-8.024, -5.692, -6.018], [-10.03, -10.09, -6.018], [-4.012, -5.692, -6.018], [-6.018, -10.09, -6.018], [-4.012, 0.0, -6.018], [-6.018, -4.398, -6.018], [-8.024, 0.0, -6.018], [-2.006, -4.398, -6.018], [-10.03, -8.538, -4.012], [-6.018, -8.538, -4.012], [-6.018, -2.846, -4.012], [-2.006, -2.846, -4.012], [-8.024, -6.986, -4.012], [-4.012, -6.986, -4.012], [-4.012, -1.294, -4.012], [-8.024, -1.294, -4.012], [-8.024, -5.692, -2.006], [-10.03, -10.09, -2.006], [-4.012, -5.692, -2.006], [-6.018, -10.09, -2.006], [-4.012, 0.0, -2.006], [-6.018, -4.398, -2.006], [-8.024, 0.0, -2.006], [-2.006, -4.398, -2.006], [-10.03, -8.538, 0.0], [-6.018, -8.538, 0.0], [-6.018, -2.846, 0.0], [-2.006, -2.846, 0.0], [-8.024, -6.986, 0.0], [-4.012, -6.986, 0.0], [-4.012, -1.294, 0.0], [-8.024, -1.294, 0.0], [-8.024, -5.692, 2.006], [-10.03, -10.09, 2.006], [-4.012, -5.692, 2.006], [-6.018, -10.09, 2.006], [-4.012, 0.0, 2.006], [-6.018, -4.398, 2.006], [-8.024, 0.0, 2.006], [-2.006, -4.398, 2.006], [-10.03, -8.538, 4.012], [-6.018, -8.538, 4.012], [-6.018, -2.846, 4.012], [-2.006, -2.846, 4.012], [-8.024, -6.986, 4.012], [-4.012, -6.986, 4.012], [-4.012, -1.294, 4.012], [-8.024, -1.294, 4.012], [-8.024, -5.692, 6.018], [-10.03, -10.09, 6.018], [-4.012, -5.692, 6.018], [-6.018, -10.09, 6.018], [-4.012, 0.0, 6.018], [-6.018, -4.398, 6.018], [-8.024, 0.0, 6.018], [-2.006, -4.398, 6.018], [-7.997, -1.298, 8.038], [-4.018, -1.318, 8.037], [-8.04, -7.01, 8.005], [-4.021, -6.96, 8.054], [-6.024, -8.519, 8.009], [-10.045, -8.529, 8.003], [-1.987, -2.853, 8.044], [-6.019, -2.871, 8.035], [-6.065, -10.184, 9.916], [-7.992, 0.104, 9.971], [-4.07, -0.094, 10.106], [-9.985, -10.033, 10.046], [-4.033, -5.631, 10.07], [-8.04, -5.829, 10.062], [-1.951, -4.437, 10.039], [-6.121, -4.455, 10.025], [-4.201, -1.579, 11.95], [-9.903, -8.311, 11.904], [-5.502, -8.902, 11.972], [-6.497, -2.873, 11.994], [-1.928, -2.848, 12.028], [-3.949, -6.827, 12.081], [-7.542, -7.189, 12.111], [-8.231, -0.692, 12.211], [-7.119, -5.965, 14.041], [-7.168, -10.542, 14.35], [-4.496, -10.579, 14.387], [-9.802, -10.622, 14.386], [-5.761, -3.859, 14.426], [-4.46, -1.454, 14.495], [-8.515, -8.289, 14.425], [-3.114, -3.785, 14.448], [-4.422, -6.076, 14.507], [-9.799, -6.029, 14.457], [-3.107, -8.309, 14.491], [-7.095, -1.45, 14.409], [-8.477, -3.743, 14.485], [-1.812, -1.461, 14.505], [-5.831, -8.264, 14.569], [-6.476, -9.45, 16.686], [-6.476, -0.336, 16.696], [-10.46, -7.182, 16.716], [-6.446, -4.893, 16.69], [-7.821, -7.168, 16.62], [-2.468, -2.616, 16.701], [-3.8, -0.336, 16.655], [-9.145, -9.453, 16.665], [-5.132, -2.615, 16.663], [-9.105, -4.886, 16.649], [-1.103, -0.31, 16.646], [-3.794, -9.469, 16.672], [-3.782, -4.904, 16.679], [-7.818, -2.637, 16.649], [-5.113, -7.14, 16.691], [-3.116, -3.747, 18.94], [-7.123, -6.029, 18.934], [-7.13, -10.58, 18.949], [-3.114, -8.303, 18.944], [-7.126, -1.474, 18.932], [-4.461, -6.039, 18.948], [-8.468, -8.315, 18.936], [-4.461, -1.479, 18.943], [-4.463, -10.587, 18.94], [-8.473, -3.759, 18.936], [-1.794, -1.49, 18.928], [-5.807, -3.774, 18.916], [-5.811, -8.324, 18.934], [-9.814, -6.047, 18.939], [-9.817, -10.602, 18.936], [-5.12, -2.615, 21.195], [-9.128, -4.889, 21.185], [-9.131, -9.442, 21.194], [-5.123, -7.168, 21.188], [-1.11, -0.332, 21.19], [-6.463, -4.9, 21.193], [-10.484, -7.172, 21.192], [-6.467, -0.344, 21.191], [-6.464, -9.451, 21.192], [-2.449, -2.624, 21.179], [-3.802, -0.361, 21.216], [-7.805, -2.631, 21.19], [-7.811, -7.19, 21.192], [-3.804, -4.908, 21.197], [-3.801, -9.462, 21.2]]}}, {"contact_face": "(110)", "contact_strains_percent": [2.8, 0.3], "area_angstrom2": 91.3, "formula": "Al24In28P52Si60W30", "electron_barrier_eV": 0.87, "hole_barrier_eV": 1.36, "interface_energy_J_per_m2": 1.92, "k_mesh": [4, 2, 1], "largest_force_eV_per_angstrom": 0.046, "relaxation_settled": true, "thickest_mixed_layer_angstrom": 0.0, "contact_atoms": 90, "contact_atoms_over_3.6_angstrom_from_the_semiconductors": 60, "structure_from_the_learned_potential": {"lattice_angstrom": [[-8.024, 0.0, 0.0], [-4.012, -11.384, 0.0], [0.736, -0.024, 40.032]], "species": ["Si", "Si", "Si", "Si", "W", "Si", "Si", "Si", "Si", "Si", "Si", "W", "W", "W", "W", "Si", "Si", "Si", "Si", "W", "W", "W", "W", "Si", "Si", "Si", "W", "Si", "Si", "Si", "P", "P", "P", "In", "P", "In", "In", "In", "P", "Al", "Al", "P", "Al", "P", "P", "Al", "In", "In", "In", "P", "In", "P", "P", "P", "Al", "P", "Al", "P", "Al", "P", "Al", "P", "In", "In", "In", "In", "P", "P", "P", "P", "Al", "P", "Al", "P", "Al", "P", "Al", "P", "In", "In", "In", "In", "P", "P", "P", "P", "Al", "P", "Al", "P", "Al", "P", "Al", "P", "In", "In", "In", "In", "P", "P", "P", "P", "Al", "P", "Al", "P", "Al", "P", "Al", "P", "P", "P", "P", "In", "P", "In", "In", "In", "P", "Al", "P", "Al", "Al", "P", "Al", "P", "In", "In", "P", "In", "In", "P", "P", "P", "Si", "Si", "Si", "W", "Si", "Si", "W", "Si", "W", "W", "W", "Si", "Si", "Si", "Si", "W", "W", "W", "Si", "W", "Si", "Si", "Si", "Si", "Si", "W", "Si", "Si", "Si", "Si", "Si", "Si", "Si", "Si", "Si", "Si", "Si", "Si", "Si", "Si", "W", "W", "W", "W", "W", "Si", "Si", "Si", "Si", "Si", "Si", "Si", "Si", "Si", "Si", "W", "W", "W", "W", "W"], "cartesian_positions_angstrom": [[-7.103, -2.214, -16.668], [-1.689, -2.216, -16.659], [-9.708, -6.77, -16.65], [-7.067, -6.769, -16.651], [-4.386, -2.21, -16.709], [-5.718, 0.055, -16.618], [-3.053, 0.052, -16.632], [-5.681, -9.058, -16.615], [-11.083, -9.062, -16.611], [-3.065, -4.491, -16.607], [-5.714, -4.491, -16.606], [-8.382, -9.054, -16.685], [-8.396, -4.493, -16.671], [-0.365, 0.063, -16.666], [-4.367, -6.774, -16.602], [-5.753, -2.2, -14.574], [-3.051, -2.253, -14.509], [-9.663, -9.133, -14.474], [-7.068, -9.123, -14.458], [-8.368, -6.778, -14.46], [-8.416, -2.221, -14.452], [-4.418, -4.438, -14.416], [-4.345, -0.006, -14.428], [-5.764, -6.771, -14.386], [-2.958, -6.782, -14.361], [-1.657, 0.057, -14.389], [-4.346, -9.08, -14.38], [-7.116, -4.499, -14.353], [-9.679, -4.518, -14.348], [-7.05, 0.04, -14.067], [-4.288, -6.128, -12.576], [-7.492, -1.253, -12.102], [-3.841, -0.877, -12.05], [-5.401, -2.92, -11.971], [-8.254, -7.219, -11.968], [-6.028, -8.64, -11.956], [-10.498, -8.692, -11.944], [-1.801, -2.477, -11.941], [-2.002, -4.312, -10.162], [-8.093, -5.735, -10.138], [-4.033, -5.575, -10.119], [-6.075, -4.415, -10.047], [-7.995, -0.089, -9.99], [-10.073, -10.145, -9.908], [-5.919, -10.103, -9.896], [-3.978, 0.11, -9.954], [-2.034, -2.881, -8.032], [-6.023, -2.866, -8.024], [-10.021, -8.504, -7.992], [-3.969, -6.917, -8.104], [-5.976, -8.469, -7.976], [-8.015, -6.952, -8.054], [-4.019, -1.305, -8.027], [-8.044, -1.359, -7.994], [-8.024, -5.692, -6.018], [-10.03, -10.09, -6.018], [-4.012, -5.692, -6.018], [-6.018, -10.09, -6.018], [-4.012, 0.0, -6.018], [-6.018, -4.398, -6.018], [-8.024, 0.0, -6.018], [-2.006, -4.398, -6.018], [-10.03, -8.538, -4.012], [-6.018, -8.538, -4.012], [-6.018, -2.846, -4.012], [-2.006, -2.846, -4.012], [-8.024, -6.986, -4.012], [-4.012, -6.986, -4.012], [-4.012, -1.294, -4.012], [-8.024, -1.294, -4.012], [-8.024, -5.692, -2.006], [-10.03, -10.09, -2.006], [-4.012, -5.692, -2.006], [-6.018, -10.09, -2.006], [-4.012, 0.0, -2.006], [-6.018, -4.398, -2.006], [-8.024, 0.0, -2.006], [-2.006, -4.398, -2.006], [-10.03, -8.538, 0.0], [-6.018, -8.538, 0.0], [-6.018, -2.846, 0.0], [-2.006, -2.846, 0.0], [-8.024, -6.986, 0.0], [-4.012, -6.986, 0.0], [-4.012, -1.294, 0.0], [-8.024, -1.294, 0.0], [-8.024, -5.692, 2.006], [-10.03, -10.09, 2.006], [-4.012, -5.692, 2.006], [-6.018, -10.09, 2.006], [-4.012, 0.0, 2.006], [-6.018, -4.398, 2.006], [-8.024, 0.0, 2.006], [-2.006, -4.398, 2.006], [-10.03, -8.538, 4.012], [-6.018, -8.538, 4.012], [-6.018, -2.846, 4.012], [-2.006, -2.846, 4.012], [-8.024, -6.986, 4.012], [-4.012, -6.986, 4.012], [-4.012, -1.294, 4.012], [-8.024, -1.294, 4.012], [-8.024, -5.692, 6.018], [-10.03, -10.09, 6.018], [-4.012, -5.692, 6.018], [-6.018, -10.09, 6.018], [-4.012, 0.0, 6.018], [-6.018, -4.398, 6.018], [-8.024, 0.0, 6.018], [-2.006, -4.398, 6.018], [-3.993, -1.362, 7.993], [-8.016, -1.31, 8.025], [-4.019, -6.954, 8.052], [-6.061, -8.471, 7.977], [-8.067, -6.919, 8.102], [-10.039, -8.506, 7.991], [-6.014, -2.87, 8.025], [-1.981, -2.885, 8.035], [-6.114, -10.113, 9.89], [-8.057, 0.102, 9.953], [-9.986, -10.15, 9.907], [-4.043, -0.095, 9.99], [-8.007, -5.582, 10.118], [-5.962, -4.424, 10.045], [-3.946, -5.742, 10.137], [-2.011, -4.32, 10.165], [-2.222, -2.48, 11.938], [-9.568, -8.684, 11.935], [-3.789, -7.228, 11.966], [-6.007, -8.662, 11.954], [-6.645, -2.937, 11.974], [-8.199, -0.888, 12.046], [-4.556, -1.263, 12.1], [-7.744, -6.152, 12.57], [-4.985, 0.03, 14.061], [-2.351, -4.53, 14.348], [-4.918, -4.513, 14.35], [-7.686, -9.092, 14.376], [-2.35, 0.04, 14.393], [-9.075, -6.794, 14.365], [-7.686, -0.022, 14.425], [-6.268, -6.783, 14.385], [-7.617, -4.453, 14.415], [-3.617, -2.238, 14.448], [-3.665, -6.791, 14.456], [-4.958, -9.138, 14.451], [-10.388, -9.152, 14.469], [-0.958, -2.269, 14.506], [-6.277, -2.217, 14.574], [-7.665, -6.792, 16.599], [-3.644, 0.046, 16.665], [-3.638, -4.51, 16.671], [-6.323, -4.508, 16.604], [-3.65, -9.071, 16.681], [-8.974, -9.078, 16.607], [-8.969, -4.508, 16.604], [-6.353, -9.073, 16.611], [-6.317, 0.038, 16.617], [-0.958, 0.036, 16.63], [-7.647, -2.227, 16.707], [-2.323, -2.232, 16.658], [-4.966, -6.786, 16.648], [-10.351, -6.786, 16.648], [-4.93, -2.23, 16.666], [-0.951, -2.238, 18.899], [-4.963, 0.042, 18.888], [-4.967, -9.07, 18.895], [-8.972, -6.792, 18.878], [-4.964, -4.519, 18.893], [-6.332, -2.239, 18.899], [-2.33, 0.042, 18.882], [-10.345, -9.069, 18.893], [-6.341, -6.792, 18.879], [-2.319, -4.519, 18.893], [-3.641, -2.242, 18.901], [-7.653, 0.046, 18.9], [-7.658, -9.056, 18.88], [-3.645, -6.794, 18.895], [-7.654, -4.526, 18.884], [-8.978, -4.522, 21.137], [-4.965, -2.242, 21.13], [-0.944, 0.039, 21.148], [-8.976, -9.072, 21.135], [-4.956, -6.794, 21.151], [-6.334, -4.522, 21.136], [-2.323, -2.24, 21.129], [-6.334, 0.039, 21.14], [-6.33, -9.072, 21.131], [-10.349, -6.794, 21.15], [-3.644, -4.528, 21.146], [-7.657, -2.245, 21.129], [-3.645, 0.044, 21.13], [-3.639, -9.058, 21.149], [-7.652, -6.796, 21.134]]}, "structure_relaxed_in_r2scan": {"lattice_angstrom": [[-8.024, 0.0, 0.0], [-4.012, -11.384, 0.0], [0.779, -0.04, 40.05]], "species": ["Si", "Si", "Si", "Si", "W", "Si", "Si", "Si", "Si", "Si", "Si", "W", "W", "W", "W", "Si", "Si", "Si", "Si", "W", "W", "W", "W", "Si", "Si", "Si", "W", "Si", "Si", "Si", "P", "P", "P", "In", "P", "In", "In", "In", "P", "Al", "Al", "P", "Al", "P", "P", "Al", "In", "In", "In", "P", "In", "P", "P", "P", "Al", "P", "Al", "P", "Al", "P", "Al", "P", "In", "In", "In", "In", "P", "P", "P", "P", "Al", "P", "Al", "P", "Al", "P", "Al", "P", "In", "In", "In", "In", "P", "P", "P", "P", "Al", "P", "Al", "P", "Al", "P", "Al", "P", "In", "In", "In", "In", "P", "P", "P", "P", "Al", "P", "Al", "P", "Al", "P", "Al", "P", "P", "P", "P", "In", "P", "In", "In", "In", "P", "Al", "P", "Al", "Al", "P", "Al", "P", "In", "In", "P", "In", "In", "P", "P", "P", "Si", "Si", "Si", "W", "Si", "Si", "W", "Si", "W", "W", "W", "Si", "Si", "Si", "Si", "W", "W", "W", "Si", "W", "Si", "Si", "Si", "Si", "Si", "W", "Si", "Si", "Si", "Si", "Si", "Si", "Si", "Si", "Si", "Si", "Si", "Si", "Si", "Si", "W", "W", "W", "W", "W", "Si", "Si", "Si", "Si", "Si", "Si", "Si", "Si", "Si", "Si", "W", "W", "W", "W", "W"], "cartesian_positions_angstrom": [[-7.126, -2.164, -16.663], [-1.735, -2.164, -16.659], [-9.732, -6.711, -16.65], [-7.091, -6.712, -16.644], [-4.416, -2.153, -16.711], [-5.743, 0.109, -16.614], [-3.082, 0.119, -16.617], [-5.714, -9.003, -16.588], [-11.111, -9.023, -16.594], [-3.083, -4.422, -16.623], [-5.746, -4.424, -16.617], [-8.414, -8.996, -16.678], [-8.43, -4.43, -16.675], [-0.4, 0.11, -16.658], [-4.4, -6.724, -16.548], [-5.774, -2.136, -14.565], [-3.081, -2.17, -14.463], [-9.681, -9.047, -14.46], [-7.124, -9.036, -14.437], [-8.392, -6.713, -14.484], [-8.443, -2.191, -14.452], [-4.43, -4.353, -14.443], [-4.369, 0.087, -14.438], [-5.824, -6.642, -14.361], [-2.945, -6.677, -14.365], [-1.678, 0.115, -14.378], [-4.373, -9.066, -14.317], [-7.146, -4.418, -14.365], [-9.703, -4.439, -14.381], [-7.074, 0.11, -14.056], [-4.31, -6.135, -12.62], [-7.405, -1.256, -12.178], [-3.786, -0.868, -12.056], [-5.311, -2.938, -11.987], [-8.237, -7.288, -11.997], [-6.038, -8.839, -11.953], [-10.43, -8.845, -11.929], [-1.74, -2.458, -11.939], [-1.989, -4.33, -10.193], [-8.078, -5.774, -10.179], [-4.042, -5.574, -10.129], [-6.079, -4.412, -10.064], [-7.98, -0.154, -9.995], [-10.055, -10.207, -9.865], [-5.899, -10.155, -9.842], [-3.948, 0.06, -9.932], [-2.022, -2.912, -8.052], [-6.014, -2.882, -8.034], [-10.018, -8.505, -8.001], [-3.967, -6.915, -8.109], [-5.975, -8.462, -7.979], [-8.017, -6.952, -8.06], [-4.006, -1.339, -8.003], [-8.037, -1.389, -7.98], [-8.024, -5.692, -6.018], [-10.03, -10.09, -6.018], [-4.012, -5.692, -6.018], [-6.018, -10.09, -6.018], [-4.012, 0.0, -6.018], [-6.018, -4.398, -6.018], [-8.024, 0.0, -6.018], [-2.006, -4.398, -6.018], [-10.03, -8.538, -4.012], [-6.018, -8.538, -4.012], [-6.018, -2.846, -4.012], [-2.006, -2.846, -4.012], [-8.024, -6.986, -4.012], [-4.012, -6.986, -4.012], [-4.012, -1.294, -4.012], [-8.024, -1.294, -4.012], [-8.024, -5.692, -2.006], [-10.03, -10.09, -2.006], [-4.012, -5.692, -2.006], [-6.018, -10.09, -2.006], [-4.012, 0.0, -2.006], [-6.018, -4.398, -2.006], [-8.024, 0.0, -2.006], [-2.006, -4.398, -2.006], [-10.03, -8.538, 0.0], [-6.018, -8.538, 0.0], [-6.018, -2.846, 0.0], [-2.006, -2.846, 0.0], [-8.024, -6.986, 0.0], [-4.012, -6.986, 0.0], [-4.012, -1.294, 0.0], [-8.024, -1.294, 0.0], [-8.024, -5.692, 2.006], [-10.03, -10.09, 2.006], [-4.012, -5.692, 2.006], [-6.018, -10.09, 2.006], [-4.012, 0.0, 2.006], [-6.018, -4.398, 2.006], [-8.024, 0.0, 2.006], [-2.006, -4.398, 2.006], [-10.03, -8.538, 4.012], [-6.018, -8.538, 4.012], [-6.018, -2.846, 4.012], [-2.006, -2.846, 4.012], [-8.024, -6.986, 4.012], [-4.012, -6.986, 4.012], [-4.012, -1.294, 4.012], [-8.024, -1.294, 4.012], [-8.024, -5.692, 6.018], [-10.03, -10.09, 6.018], [-4.012, -5.692, 6.018], [-6.018, -10.09, 6.018], [-4.012, 0.0, 6.018], [-6.018, -4.398, 6.018], [-8.024, 0.0, 6.018], [-2.006, -4.398, 6.018], [-4.001, -1.391, 7.977], [-8.031, -1.339, 8.002], [-4.021, -6.956, 8.056], [-6.063, -8.465, 7.979], [-8.071, -6.92, 8.104], [-10.044, -8.509, 8.002], [-6.024, -2.883, 8.034], [-1.992, -2.911, 8.049], [-6.141, -10.159, 9.841], [-8.092, 0.056, 9.932], [-10.008, -10.212, 9.865], [-4.06, -0.158, 9.992], [-8.001, -5.579, 10.121], [-5.962, -4.42, 10.057], [-3.963, -5.78, 10.174], [-2.03, -4.337, 10.182], [-2.28, -2.474, 11.932], [-9.63, -8.844, 11.926], [-3.808, -7.3, 11.986], [-6.013, -8.837, 11.949], [-6.732, -2.95, 11.979], [-8.26, -0.885, 12.05], [-4.638, -1.274, 12.17], [-7.741, -6.141, 12.605], [-4.974, 0.081, 14.049], [-2.344, -4.47, 14.374], [-4.901, -4.448, 14.358], [-7.671, -9.102, 14.318], [-2.345, 0.084, 14.372], [-9.096, -6.713, 14.354], [-7.679, 0.054, 14.433], [-6.227, -6.674, 14.348], [-7.616, -4.381, 14.435], [-3.603, -2.222, 14.444], [-3.654, -6.743, 14.476], [-4.923, -9.071, 14.43], [-10.389, -9.082, 14.452], [-0.943, -2.2, 14.459], [-6.273, -2.166, 14.557], [-7.646, -6.757, 16.543], [-3.623, 0.075, 16.653], [-3.618, -4.465, 16.668], [-6.301, -4.458, 16.61], [-3.632, -9.03, 16.672], [-8.96, -9.058, 16.589], [-8.963, -4.458, 16.614], [-6.333, -9.036, 16.581], [-6.304, 0.074, 16.608], [-0.943, 0.087, 16.612], [-7.632, -2.188, 16.705], [-2.29, -2.2, 16.65], [-4.956, -6.746, 16.635], [-10.338, -6.746, 16.642], [-4.921, -2.198, 16.656], [-0.939, -2.194, 18.908], [-4.947, 0.078, 18.897], [-4.956, -9.034, 18.893], [-8.957, -6.76, 18.888], [-4.95, -4.484, 18.892], [-6.315, -2.196, 18.901], [-2.312, 0.075, 18.879], [-10.328, -9.032, 18.888], [-6.325, -6.756, 18.887], [-2.302, -4.486, 18.896], [-3.626, -2.211, 18.913], [-7.638, 0.088, 18.907], [-7.64, -9.01, 18.873], [-3.63, -6.758, 18.899], [-7.638, -4.504, 18.884], [-8.967, -4.487, 21.147], [-4.955, -2.198, 21.142], [-0.934, 0.074, 21.163], [-8.964, -9.034, 21.155], [-4.944, -6.758, 21.155], [-6.319, -4.486, 21.15], [-2.307, -2.196, 21.135], [-6.322, 0.077, 21.148], [-6.312, -9.035, 21.15], [-10.335, -6.762, 21.153], [-3.63, -4.506, 21.16], [-7.644, -2.212, 21.131], [-3.631, 0.087, 21.138], [-3.63, -9.012, 21.171], [-7.639, -6.759, 21.145]]}}, {"contact_face": "(001)", "contact_strains_percent": [2.1, -3.6], "area_angstrom2": 91.3, "formula": "Al24In28P53Si72W36", "electron_barrier_eV": 0.97, "hole_barrier_eV": 1.26, "interface_energy_J_per_m2": 2.07, "k_mesh": [4, 4, 1], "largest_force_eV_per_angstrom": 0.076, "relaxation_settled": true, "thickest_mixed_layer_angstrom": 0.0, "contact_atoms": 108, "contact_atoms_over_3.6_angstrom_from_the_semiconductors": 89, "structure_from_the_learned_potential": {"lattice_angstrom": [[8.024, 5.692, 0.0], [-8.024, 5.692, 0.0], [-5.31, 1.154, 43.176]], "species": ["Si", "Si", "Si", "Si", "Si", "Si", "Si", "Si", "Si", "W", "W", "W", "W", "W", "W", "W", "W", "W", "Si", "Si", "Si", "Si", "Si", "Si", "Si", "Si", "Si", "P", "In", "In", "P", "P", "P", "In", "In", "P", "P", "Al", "P", "Al", "P", "P", "Al", "Al", "In", "In", "In", "In", "P", "P", "P", "P", "Al", "P", "Al", "P", "Al", "P", "Al", "P", "In", "In", "In", "In", "P", "P", "P", "P", "Al", "P", "Al", "P", "Al", "P", "Al", "P", "In", "In", "In", "In", "P", "P", "P", "P", "Al", "P", "Al", "P", "Al", "P", "Al", "P", "In", "In", "In", "In", "P", "P", "P", "P", "Al", "P", "Al", "P", "Al", "P", "Al", "P", "P", "P", "P", "P", "In", "In", "In", "In", "P", "Al", "Al", "P", "P", "Al", "Al", "P", "In", "In", "In", "P", "P", "P", "P", "In", "Si", "Si", "Si", "Si", "Si", "Si", "Si", "Si", "Si", "W", "W", "W", "W", "W", "W", "W", "W", "W", "Si", "Si", "Si", "Si", "Si", "Si", "Si", "Si", "Si", "Si", "Si", "Si", "Si", "Si", "Si", "Si", "Si", "Si", "W", "W", "W", "W", "W", "W", "W", "W", "W", "Si", "Si", "Si", "Si", "Si", "Si", "Si", "Si", "Si", "Si", "Si", "Si", "Si", "Si", "Si", "Si", "Si", "Si", "W", "W", "W", "W", "W", "W", "W", "W", "W", "Si", "Si", "Si", "Si", "Si", "Si", "Si", "Si", "Si"], "cartesian_positions_angstrom": [[2.791, 8.607, -17.063], [-0.768, 3.548, -17.055], [0.118, 10.499, -17.062], [1.0, 6.064, -17.054], [5.482, 6.708, -17.054], [3.702, 4.164, -17.045], [1.917, 1.637, -17.039], [-1.682, 7.961, -17.025], [-3.442, 5.447, -17.009], [0.539, 8.289, -15.831], [1.487, 3.852, -15.815], [3.268, 6.393, -15.816], [5.921, 4.52, -15.81], [-0.313, 1.315, -15.809], [-3.016, 3.226, -15.806], [-5.7, 5.116, -15.793], [-3.898, 7.65, -15.748], [-1.224, 5.746, -15.646], [-0.729, 3.468, -14.564], [1.172, 6.093, -14.54], [2.751, 8.543, -14.509], [-1.688, 8.044, -14.48], [1.89, 1.611, -14.445], [5.48, 6.726, -14.418], [0.109, 10.521, -14.419], [3.761, 4.267, -14.415], [-3.568, 5.367, -14.362], [-0.443, 6.008, -13.078], [-2.217, 2.612, -12.184], [1.966, 2.623, -12.065], [0.061, 10.195, -12.085], [3.943, 4.227, -12.081], [-3.798, 4.656, -12.077], [2.15, 8.761, -12.017], [-1.904, 8.543, -11.962], [-0.11, 4.176, -11.856], [2.003, 7.009, -10.15], [3.962, 5.655, -10.131], [5.971, 6.937, -10.046], [0.0, 11.412, -10.047], [-6.005, 6.952, -9.957], [-1.944, 7.046, -9.948], [-3.93, 5.77, -10.005], [-0.01, 5.668, -9.965], [2.015, 8.512, -8.061], [-2.018, 2.826, -8.047], [2.018, 2.856, -8.003], [-2.003, 8.598, -7.97], [3.994, 4.428, -8.059], [-4.004, 4.394, -8.046], [0.022, 10.1, -8.04], [0.002, 4.375, -7.982], [-4.012, 5.692, -6.018], [2.006, 6.986, -6.018], [-8.024, 5.692, -6.018], [-2.006, 6.986, -6.018], [0.0, 5.692, -6.018], [6.018, 6.986, -6.018], [4.012, 5.692, -6.018], [-6.018, 6.986, -6.018], [2.006, 8.538, -4.012], [-2.006, 8.538, -4.012], [-2.006, 2.846, -4.012], [2.006, 2.846, -4.012], [-4.012, 4.398, -4.012], [0.0, 10.09, -4.012], [0.0, 4.398, -4.012], [4.012, 4.398, -4.012], [-4.012, 5.692, -2.006], [2.006, 6.986, -2.006], [-8.024, 5.692, -2.006], [-2.006, 6.986, -2.006], [0.0, 5.692, -2.006], [6.018, 6.986, -2.006], [4.012, 5.692, -2.006], [-6.018, 6.986, -2.006], [2.006, 8.538, 0.0], [-2.006, 8.538, 0.0], [-2.006, 2.846, 0.0], [2.006, 2.846, 0.0], [-4.012, 4.398, 0.0], [0.0, 10.09, 0.0], [0.0, 4.398, 0.0], [4.012, 4.398, 0.0], [-4.012, 5.692, 2.006], [2.006, 6.986, 2.006], [-8.024, 5.692, 2.006], [-2.006, 6.986, 2.006], [0.0, 5.692, 2.006], [6.018, 6.986, 2.006], [4.012, 5.692, 2.006], [-6.018, 6.986, 2.006], [2.006, 8.538, 4.012], [-2.006, 8.538, 4.012], [-2.006, 2.846, 4.012], [2.006, 2.846, 4.012], [-4.012, 4.398, 4.012], [0.0, 10.09, 4.012], [0.0, 4.398, 4.012], [4.012, 4.398, 4.012], [-4.012, 5.692, 6.018], [2.006, 6.986, 6.018], [-8.024, 5.692, 6.018], [-2.006, 6.986, 6.018], [0.0, 5.692, 6.018], [6.018, 6.986, 6.018], [4.012, 5.692, 6.018], [-6.018, 6.986, 6.018], [-3.992, 4.395, 8.018], [-0.005, 4.381, 8.024], [-0.024, 10.097, 8.032], [4.005, 4.436, 8.081], [-2.028, 8.574, 7.978], [2.017, 8.58, 7.984], [2.007, 2.86, 8.014], [-2.014, 2.799, 8.074], [-1.981, 6.944, 9.886], [0.08, 5.772, 9.964], [-4.015, 5.749, 9.983], [-6.096, 6.904, 9.935], [2.072, 7.048, 9.992], [-0.078, 11.352, 10.072], [3.968, 5.648, 10.183], [5.982, 7.006, 10.183], [2.084, 8.635, 11.934], [-2.051, 8.318, 11.95], [-1.879, 3.127, 11.985], [-0.093, 9.962, 12.016], [-3.953, 4.585, 12.028], [0.234, 4.677, 12.027], [3.869, 4.06, 12.042], [1.772, 2.577, 12.033], [0.522, 5.518, 14.288], [-3.872, 5.024, 14.334], [-0.225, 10.123, 14.34], [-6.525, 6.919, 14.331], [3.419, 3.895, 14.347], [-2.076, 7.502, 14.38], [2.372, 8.151, 14.419], [5.059, 6.261, 14.44], [-1.192, 3.056, 14.46], [-4.295, 7.248, 15.688], [0.153, 7.842, 15.696], [2.806, 5.967, 15.718], [-6.074, 4.706, 15.716], [-1.647, 5.314, 15.718], [1.07, 3.424, 15.72], [-0.719, 0.891, 15.734], [-3.43, 2.796, 15.748], [-2.47, 9.754, 15.747], [0.597, 5.638, 16.951], [-6.517, 6.908, 16.951], [-2.069, 7.534, 16.956], [3.292, 3.748, 16.959], [-3.858, 5.02, 16.963], [-0.262, 10.055, 16.968], [2.37, 8.178, 16.972], [5.055, 6.271, 16.98], [-1.17, 3.112, 16.984], [-2.507, 9.752, 18.28], [-0.724, 0.894, 18.284], [1.056, 3.43, 18.273], [0.155, 7.85, 18.272], [-6.079, 4.701, 18.279], [-4.296, 7.228, 18.27], [2.826, 5.958, 18.278], [-3.414, 2.801, 18.284], [-1.628, 5.327, 18.278], [-2.07, 7.54, 19.596], [-0.283, 10.07, 19.597], [-6.525, 6.911, 19.599], [0.601, 5.643, 19.591], [2.382, 8.175, 19.597], [-3.856, 5.015, 19.596], [3.28, 3.748, 19.592], [5.061, 6.277, 19.596], [-1.179, 3.113, 19.6], [-2.514, 9.754, 20.877], [-0.731, 0.899, 20.881], [1.051, 3.43, 20.878], [0.159, 7.856, 20.879], [-6.081, 4.695, 20.881], [-4.298, 7.225, 20.878], [2.833, 5.959, 20.876], [-3.407, 2.797, 20.879], [-1.624, 5.326, 20.879], [-2.07, 7.541, 22.214], [-0.287, 10.071, 22.22], [-6.529, 6.909, 22.219], [0.605, 5.644, 22.214], [2.389, 8.174, 22.217], [-3.852, 5.011, 22.22], [3.278, 3.746, 22.215], [5.063, 6.276, 22.216], [-1.177, 3.112, 22.22], [-1.622, 5.326, 23.506], [0.16, 7.861, 23.501], [-6.084, 4.702, 23.513], [1.045, 3.426, 23.512], [2.832, 5.96, 23.5], [-3.404, 2.798, 23.504], [-4.306, 7.225, 23.508], [-2.519, 9.756, 23.5], [-0.733, 0.902, 23.518], [-2.066, 7.539, 24.805], [-0.292, 10.076, 24.822], [-6.539, 6.911, 24.832], [0.605, 5.645, 24.812], [2.396, 8.172, 24.81], [-3.844, 5.01, 24.819], [3.269, 3.744, 24.812], [5.062, 6.278, 24.816], [-1.178, 3.109, 24.831]]}, "structure_relaxed_in_r2scan": {"lattice_angstrom": [[8.024, 5.692, 0.0], [-8.024, 5.692, 0.0], [-5.312, 1.178, 43.162]], "species": ["Si", "Si", "Si", "Si", "Si", "Si", "Si", "Si", "Si", "W", "W", "W", "W", "W", "W", "W", "W", "W", "Si", "Si", "Si", "Si", "Si", "Si", "Si", "Si", "Si", "P", "In", "In", "P", "P", "P", "In", "In", "P", "P", "Al", "P", "Al", "P", "P", "Al", "Al", "In", "In", "In", "In", "P", "P", "P", "P", "Al", "P", "Al", "P", "Al", "P", "Al", "P", "In", "In", "In", "In", "P", "P", "P", "P", "Al", "P", "Al", "P", "Al", "P", "Al", "P", "In", "In", "In", "In", "P", "P", "P", "P", "Al", "P", "Al", "P", "Al", "P", "Al", "P", "In", "In", "In", "In", "P", "P", "P", "P", "Al", "P", "Al", "P", "Al", "P", "Al", "P", "P", "P", "P", "P", "In", "In", "In", "In", "P", "Al", "Al", "P", "P", "Al", "Al", "P", "In", "In", "In", "P", "P", "P", "P", "In", "Si", "Si", "Si", "Si", "Si", "Si", "Si", "Si", "Si", "W", "W", "W", "W", "W", "W", "W", "W", "W", "Si", "Si", "Si", "Si", "Si", "Si", "Si", "Si", "Si", "Si", "Si", "Si", "Si", "Si", "Si", "Si", "Si", "Si", "W", "W", "W", "W", "W", "W", "W", "W", "W", "Si", "Si", "Si", "Si", "Si", "Si", "Si", "Si", "Si", "Si", "Si", "Si", "Si", "Si", "Si", "Si", "Si", "Si", "W", "W", "W", "W", "W", "W", "W", "W", "W", "Si", "Si", "Si", "Si", "Si", "Si", "Si", "Si", "Si"], "cartesian_positions_angstrom": [[2.807, 8.6, -17.028], [-0.754, 3.53, -17.01], [0.129, 10.489, -17.048], [1.003, 6.045, -17.02], [5.489, 6.707, -17.02], [3.714, 4.159, -17.033], [1.906, 1.614, -17.016], [-1.696, 7.959, -17.004], [-3.436, 5.448, -16.974], [0.547, 8.282, -15.823], [1.503, 3.832, -15.792], [3.284, 6.367, -15.8], [5.945, 4.512, -15.797], [-0.308, 1.284, -15.761], [-2.992, 3.228, -15.728], [-5.7, 5.097, -15.76], [-3.934, 7.655, -15.73], [-1.237, 5.743, -15.616], [-0.689, 3.45, -14.493], [1.195, 6.156, -14.498], [2.731, 8.467, -14.446], [-1.696, 8.023, -14.442], [1.858, 1.528, -14.382], [5.46, 6.699, -14.351], [0.157, 10.517, -14.358], [3.806, 4.287, -14.378], [-3.606, 5.419, -14.3], [-0.396, 5.985, -13.018], [-2.357, 2.558, -12.199], [2.012, 2.559, -12.028], [0.06, 10.176, -12.062], [3.903, 4.252, -12.062], [-3.804, 4.703, -12.052], [2.162, 8.754, -11.978], [-1.946, 8.58, -11.956], [-0.129, 4.028, -12.006], [1.999, 6.991, -10.132], [3.972, 5.659, -10.092], [5.964, 6.952, -10.032], [-0.01, 11.424, -10.04], [-6.008, 6.941, -9.911], [-1.954, 7.048, -9.96], [-3.937, 5.783, -9.965], [-0.03, 5.664, -10.089], [1.997, 8.506, -8.062], [-2.009, 2.841, -8.039], [2.002, 2.878, -7.988], [-1.991, 8.587, -7.974], [4.002, 4.411, -8.042], [-4.012, 4.381, -8.031], [0.016, 10.104, -8.038], [-0.006, 4.411, -8.04], [-4.012, 5.692, -6.018], [2.006, 6.986, -6.018], [-8.024, 5.692, -6.018], [-2.006, 6.986, -6.018], [0.0, 5.692, -6.018], [6.018, 6.986, -6.018], [4.012, 5.692, -6.018], [-6.018, 6.986, -6.018], [2.006, 8.538, -4.012], [-2.006, 8.538, -4.012], [-2.006, 2.846, -4.012], [2.006, 2.846, -4.012], [-4.012, 4.398, -4.012], [0.0, 10.09, -4.012], [0.0, 4.398, -4.012], [4.012, 4.398, -4.012], [-4.012, 5.692, -2.006], [2.006, 6.986, -2.006], [-8.024, 5.692, -2.006], [-2.006, 6.986, -2.006], [0.0, 5.692, -2.006], [6.018, 6.986, -2.006], [4.012, 5.692, -2.006], [-6.018, 6.986, -2.006], [2.006, 8.538, 0.0], [-2.006, 8.538, 0.0], [-2.006, 2.846, 0.0], [2.006, 2.846, 0.0], [-4.012, 4.398, 0.0], [0.0, 10.09, 0.0], [0.0, 4.398, 0.0], [4.012, 4.398, 0.0], [-4.012, 5.692, 2.006], [2.006, 6.986, 2.006], [-8.024, 5.692, 2.006], [-2.006, 6.986, 2.006], [0.0, 5.692, 2.006], [6.018, 6.986, 2.006], [4.012, 5.692, 2.006], [-6.018, 6.986, 2.006], [2.006, 8.538, 4.012], [-2.006, 8.538, 4.012], [-2.006, 2.846, 4.012], [2.006, 2.846, 4.012], [-4.012, 4.398, 4.012], [0.0, 10.09, 4.012], [0.0, 4.398, 4.012], [4.012, 4.398, 4.012], [-4.012, 5.692, 6.018], [2.006, 6.986, 6.018], [-8.024, 5.692, 6.018], [-2.006, 6.986, 6.018], [0.0, 5.692, 6.018], [6.018, 6.986, 6.018], [4.012, 5.692, 6.018], [-6.018, 6.986, 6.018], [-3.986, 4.387, 8.015], [0.002, 4.385, 8.032], [-0.011, 10.087, 8.027], [4.013, 4.432, 8.078], [-2.018, 8.576, 7.972], [2.025, 8.569, 7.991], [2.014, 2.867, 8.006], [-2.004, 2.8, 8.073], [-1.972, 6.946, 9.881], [0.083, 5.77, 9.98], [-3.997, 5.746, 9.973], [-6.08, 6.896, 9.912], [2.082, 7.036, 9.997], [-0.055, 11.341, 10.065], [3.989, 5.642, 10.179], [6.003, 6.993, 10.163], [2.12, 8.62, 11.938], [-2.06, 8.318, 11.943], [-1.9, 3.053, 12.02], [-0.081, 9.937, 12.016], [-3.936, 4.588, 12.026], [0.214, 4.663, 12.05], [3.846, 4.045, 12.037], [1.756, 2.539, 12.015], [0.441, 5.537, 14.246], [-3.852, 5.145, 14.282], [-0.156, 10.075, 14.326], [-6.501, 6.955, 14.307], [3.479, 3.9, 14.338], [-2.105, 7.437, 14.336], [2.338, 8.115, 14.409], [5.006, 6.331, 14.326], [-1.187, 3.032, 14.481], [-4.3, 7.278, 15.676], [0.135, 7.828, 15.687], [2.758, 5.959, 15.713], [-6.056, 4.732, 15.699], [-1.665, 5.32, 15.712], [1.078, 3.453, 15.717], [-0.689, 0.87, 15.737], [-3.441, 2.815, 15.742], [-2.43, 9.779, 15.734], [0.568, 5.643, 16.964], [-6.513, 6.924, 16.955], [-2.074, 7.552, 16.956], [3.31, 3.764, 16.969], [-3.863, 5.043, 16.968], [-0.227, 10.05, 16.978], [2.36, 8.185, 16.968], [5.046, 6.287, 16.939], [-1.171, 3.114, 16.986], [-2.502, 9.774, 18.277], [-0.729, 0.9, 18.281], [1.056, 3.44, 18.28], [0.154, 7.855, 18.276], [-6.074, 4.712, 18.279], [-4.296, 7.241, 18.276], [2.827, 5.972, 18.278], [-3.414, 2.801, 18.275], [-1.634, 5.333, 18.285], [-2.068, 7.548, 19.593], [-0.279, 10.076, 19.598], [-6.517, 6.918, 19.599], [0.6, 5.65, 19.596], [2.378, 8.187, 19.594], [-3.857, 5.024, 19.598], [3.282, 3.756, 19.59], [5.063, 6.284, 19.594], [-1.177, 3.118, 19.591], [-2.511, 9.762, 20.887], [-0.728, 0.906, 20.889], [1.051, 3.436, 20.889], [0.159, 7.867, 20.89], [-6.08, 4.706, 20.893], [-4.299, 7.234, 20.889], [2.831, 5.969, 20.884], [-3.408, 2.807, 20.884], [-1.625, 5.336, 20.888], [-2.067, 7.548, 22.22], [-0.285, 10.083, 22.224], [-6.531, 6.918, 22.225], [0.604, 5.651, 22.219], [2.391, 8.183, 22.22], [-3.851, 5.017, 22.22], [3.279, 3.757, 22.22], [5.067, 6.287, 22.216], [-1.178, 3.12, 22.22], [-1.621, 5.331, 23.5], [0.164, 7.875, 23.51], [-6.08, 4.709, 23.528], [1.046, 3.432, 23.515], [2.836, 5.97, 23.502], [-3.402, 2.807, 23.508], [-4.306, 7.23, 23.514], [-2.514, 9.764, 23.506], [-0.73, 0.906, 23.523], [-2.066, 7.547, 24.812], [-0.284, 10.091, 24.847], [-6.538, 6.92, 24.848], [0.604, 5.656, 24.822], [2.396, 8.187, 24.821], [-3.844, 5.022, 24.833], [3.274, 3.75, 24.82], [5.069, 6.285, 24.825], [-1.185, 3.117, 24.843]]}}, {"contact_face": "(001)", "contact_strains_percent": [2.2, -3.7], "area_angstrom2": 91.3, "formula": "Al28In28P58Si72W36", "electron_barrier_eV": 1.11, "hole_barrier_eV": 1.12, "interface_energy_J_per_m2": 2.11, "k_mesh": [4, 2, 1], "largest_force_eV_per_angstrom": 0.105, "relaxation_settled": true, "thickest_mixed_layer_angstrom": 1.3, "contact_atoms": 108, "contact_atoms_over_3.6_angstrom_from_the_semiconductors": 81, "structure_from_the_learned_potential": {"lattice_angstrom": [[4.012, 5.692, 0.0], [-12.035, 5.692, 0.0], [-1.98, -2.526, 45.131]], "species": ["Si", "Si", "Si", "Si", "Si", "Si", "Si", "Si", "Si", "W", "W", "W", "W", "W", "W", "W", "W", "W", "Si", "Si", "Si", "Si", "Si", "Si", "Si", "Si", "Si", "P", "P", "Al", "P", "P", "Al", "P", "Al", "Al", "In", "In", "In", "P", "P", "P", "In", "P", "P", "P", "P", "P", "Al", "Al", "Al", "Al", "In", "In", "In", "In", "P", "P", "P", "P", "Al", "P", "Al", "P", "Al", "P", "Al", "P", "In", "In", "In", "In", "P", "P", "P", "P", "Al", "P", "Al", "P", "Al", "P", "Al", "P", "In", "In", "In", "In", "P", "P", "P", "P", "Al", "P", "Al", "P", "Al", "P", "Al", "P", "In", "In", "In", "In", "P", "P", "P", "P", "Al", "P", "Al", "P", "Al", "P", "Al", "P", "P", "P", "P", "P", "In", "In", "In", "In", "Al", "Al", "Al", "P", "P", "Al", "P", "P", "P", "In", "In", "P", "P", "P", "In", "In", "Si", "Si", "Si", "Si", "Si", "Si", "Si", "Si", "Si", "P", "W", "W", "W", "W", "W", "W", "W", "W", "W", "Si", "Si", "Si", "Si", "Si", "Si", "Si", "Si", "Si", "Si", "Si", "Si", "Si", "Si", "Si", "Si", "Si", "Si", "W", "W", "W", "W", "W", "W", "W", "W", "W", "Si", "Si", "Si", "Si", "Si", "Si", "Si", "Si", "Si", "Si", "Si", "Si", "Si", "Si", "Si", "Si", "Si", "Si", "W", "W", "W", "W", "W", "W", "W", "W", "W", "Si", "Si", "Si", "Si", "Si", "Si", "Si", "Si", "Si"], "cartesian_positions_angstrom": [[-0.422, 5.12, -18.98], [-0.872, 1.998, -18.972], [-3.994, 2.622, -18.972], [-9.787, 7.066, -18.946], [-3.567, 5.791, -18.95], [2.69, 4.514, -18.934], [-6.622, 6.443, -18.919], [-3.082, 8.979, -18.892], [-6.194, 9.607, -18.843], [-1.731, 6.985, -17.749], [1.343, 6.402, -17.746], [-2.202, 3.867, -17.716], [-11.607, 5.836, -17.691], [-8.011, 8.342, -17.668], [-8.442, 5.263, -17.663], [-5.321, 4.503, -17.659], [-4.808, 7.686, -17.654], [0.894, 3.251, -17.652], [-3.937, 2.606, -16.412], [-6.615, 6.536, -16.342], [-3.505, 5.691, -16.346], [-0.968, 1.996, -16.337], [-9.809, 7.097, -16.328], [-0.441, 5.099, -16.337], [2.669, 4.526, -16.308], [-6.971, 9.761, -15.894], [-2.418, 8.558, -15.898], [-4.602, 9.448, -15.72], [-1.767, 1.385, -14.203], [0.01, 5.999, -14.115], [-6.24, 6.557, -14.079], [-10.027, 6.79, -14.066], [-8.031, 11.148, -14.041], [-2.017, 7.35, -13.962], [-3.943, 5.855, -13.942], [-8.211, 5.265, -13.824], [-10.065, 8.536, -12.169], [-6.17, 8.319, -12.143], [-1.855, 2.931, -12.143], [0.079, 4.569, -12.14], [-3.882, 4.464, -12.01], [-8.038, 10.01, -11.984], [-1.939, 8.708, -11.879], [-8.176, 4.172, -11.786], [-1.95, 1.349, -10.109], [-10.071, 7.009, -10.089], [-6.064, 6.866, -10.051], [-1.947, 7.012, -9.996], [0.062, 5.736, -10.05], [-8.025, 11.362, -10.016], [-3.957, 5.721, -10.001], [-8.116, 5.648, -9.95], [-6.043, 8.488, -8.066], [-1.975, 2.846, -8.042], [-10.039, 8.529, -8.041], [-1.988, 8.56, -7.996], [0.023, 4.422, -8.047], [-8.024, 10.075, -8.019], [-3.983, 4.403, -8.018], [-8.056, 4.358, -7.975], [-8.024, 5.692, -6.018], [-6.018, 6.986, -6.018], [-4.012, 5.692, -6.018], [-2.006, 6.986, -6.018], [-12.035, 5.692, -6.018], [-10.03, 6.986, -6.018], [0.0, 5.692, -6.018], [-2.006, 1.294, -6.018], [-6.018, 8.538, -4.012], [-6.018, 2.846, -4.012], [2.006, 2.846, -4.012], [-2.006, 2.846, -4.012], [-8.024, 4.398, -4.012], [-4.012, 4.398, -4.012], [-8.024, 10.09, -4.012], [0.0, 4.398, -4.012], [-8.024, 5.692, -2.006], [-6.018, 6.986, -2.006], [-4.012, 5.692, -2.006], [-2.006, 6.986, -2.006], [-12.035, 5.692, -2.006], [-10.03, 6.986, -2.006], [0.0, 5.692, -2.006], [-2.006, 1.294, -2.006], [-6.018, 8.538, 0.0], [-6.018, 2.846, 0.0], [2.006, 2.846, 0.0], [-2.006, 2.846, 0.0], [-8.024, 4.398, 0.0], [-4.012, 4.398, 0.0], [-8.024, 10.09, 0.0], [0.0, 4.398, 0.0], [-8.024, 5.692, 2.006], [-6.018, 6.986, 2.006], [-4.012, 5.692, 2.006], [-2.006, 6.986, 2.006], [-12.035, 5.692, 2.006], [-10.03, 6.986, 2.006], [0.0, 5.692, 2.006], [-2.006, 1.294, 2.006], [-6.018, 8.538, 4.012], [-6.018, 2.846, 4.012], [2.006, 2.846, 4.012], [-2.006, 2.846, 4.012], [-8.024, 4.398, 4.012], [-4.012, 4.398, 4.012], [-8.024, 10.09, 4.012], [0.0, 4.398, 4.012], [-8.024, 5.692, 6.018], [-6.018, 6.986, 6.018], [-4.012, 5.692, 6.018], [-2.006, 6.986, 6.018], [-12.035, 5.692, 6.018], [-10.03, 6.986, 6.018], [0.0, 5.692, 6.018], [-2.006, 1.294, 6.018], [-8.017, 10.056, 7.912], [-4.022, 4.384, 8.042], [-0.065, 4.344, 8.043], [-7.974, 4.442, 8.063], [-5.957, 8.572, 8.005], [-10.047, 8.55, 8.012], [-2.006, 8.507, 8.062], [-2.075, 2.776, 8.091], [-8.038, 11.474, 9.772], [-7.908, 5.79, 10.056], [-3.975, 5.647, 10.066], [-10.004, 6.972, 10.005], [-5.883, 7.043, 10.028], [-0.117, 5.535, 10.114], [1.884, 6.837, 10.092], [-2.012, 6.954, 10.096], [-7.994, 9.89, 11.413], [-5.8, 8.65, 11.983], [-10.117, 8.51, 11.992], [-0.295, 4.034, 12.021], [-4.069, 4.307, 12.053], [-7.85, 4.669, 12.136], [-2.108, 8.443, 12.161], [-2.355, 2.448, 12.282], [-7.668, 11.001, 13.248], [-0.522, 4.103, 14.331], [-3.774, 4.636, 14.335], [-0.205, 7.046, 14.323], [-6.987, 5.171, 14.37], [-3.304, 7.644, 14.408], [-9.828, 5.809, 14.44], [-6.41, 8.282, 14.446], [-9.531, 8.878, 14.477], [-1.067, 0.766, 14.49], [-2.37, 2.665, 15.601], [-5.527, 3.276, 15.718], [-5.096, 6.412, 15.724], [-7.744, 10.215, 15.742], [-1.947, 5.8, 15.717], [-8.194, 7.061, 15.778], [1.226, 5.186, 15.761], [0.692, 1.99, 15.791], [-4.641, 9.574, 15.798], [-0.148, 7.088, 16.936], [-3.733, 4.529, 16.962], [-0.619, 3.897, 16.971], [-3.294, 7.678, 16.989], [-6.851, 5.15, 17.009], [-9.981, 5.792, 17.032], [-6.413, 8.315, 17.036], [-9.523, 8.966, 17.037], [-1.049, 0.74, 17.06], [-7.74, 10.219, 18.348], [-8.192, 7.056, 18.342], [-4.623, 9.586, 18.329], [1.156, 5.174, 18.31], [0.725, 2.013, 18.327], [-1.942, 5.8, 18.287], [-2.403, 2.651, 18.281], [-5.067, 6.416, 18.309], [-5.513, 3.259, 18.287], [-1.064, 0.743, 19.638], [-9.53, 8.962, 19.651], [-9.976, 5.799, 19.654], [-0.168, 7.067, 19.609], [-0.621, 3.903, 19.618], [-3.289, 7.69, 19.628], [-3.735, 4.531, 19.608], [-6.409, 8.324, 19.652], [-6.854, 5.164, 19.638], [-7.743, 10.224, 20.944], [-8.188, 7.062, 20.949], [-4.621, 9.591, 20.936], [1.166, 5.163, 20.921], [0.723, 2.002, 20.934], [-1.953, 5.798, 20.907], [-2.4, 2.635, 20.911], [-5.07, 6.429, 20.929], [-5.517, 3.268, 20.912], [-1.063, 0.739, 22.258], [-9.528, 8.961, 22.268], [-9.968, 5.8, 22.275], [-0.174, 7.06, 22.24], [-0.619, 3.9, 22.247], [-3.29, 7.694, 22.256], [-3.738, 4.532, 22.245], [-6.403, 8.328, 22.276], [-6.85, 5.166, 22.269], [-2.402, 2.627, 23.529], [1.162, 5.165, 23.541], [0.721, 2.0, 23.552], [-5.524, 3.265, 23.537], [-1.96, 5.797, 23.534], [-4.621, 9.598, 23.562], [-5.073, 6.435, 23.564], [-7.748, 10.232, 23.557], [-8.186, 7.067, 23.575], [-1.058, 0.728, 24.869], [-9.525, 8.945, 24.876], [-9.957, 5.807, 24.888], [-0.18, 7.056, 24.846], [-0.618, 3.887, 24.85], [-3.298, 7.697, 24.877], [-3.746, 4.527, 24.85], [-6.408, 8.34, 24.896], [-6.846, 5.185, 24.899]]}, "structure_relaxed_in_r2scan": {"lattice_angstrom": [[4.012, 5.692, 0.0], [-12.035, 5.692, 0.0], [-1.975, -2.543, 45.137]], "species": ["Si", "Si", "Si", "Si", "Si", "Si", "Si", "Si", "Si", "W", "W", "W", "W", "W", "W", "W", "W", "W", "Si", "Si", "Si", "Si", "Si", "Si", "Si", "Si", "Si", "P", "P", "Al", "P", "P", "Al", "P", "Al", "Al", "In", "In", "In", "P", "P", "P", "In", "P", "P", "P", "P", "P", "Al", "Al", "Al", "Al", "In", "In", "In", "In", "P", "P", "P", "P", "Al", "P", "Al", "P", "Al", "P", "Al", "P", "In", "In", "In", "In", "P", "P", "P", "P", "Al", "P", "Al", "P", "Al", "P", "Al", "P", "In", "In", "In", "In", "P", "P", "P", "P", "Al", "P", "Al", "P", "Al", "P", "Al", "P", "In", "In", "In", "In", "P", "P", "P", "P", "Al", "P", "Al", "P", "Al", "P", "Al", "P", "P", "P", "P", "P", "In", "In", "In", "In", "Al", "Al", "Al", "P", "P", "Al", "P", "P", "P", "In", "In", "P", "P", "P", "In", "In", "Si", "Si", "Si", "Si", "Si", "Si", "Si", "Si", "Si", "P", "W", "W", "W", "W", "W", "W", "W", "W", "W", "Si", "Si", "Si", "Si", "Si", "Si", "Si", "Si", "Si", "Si", "Si", "Si", "Si", "Si", "Si", "Si", "Si", "Si", "W", "W", "W", "W", "W", "W", "W", "W", "W", "Si", "Si", "Si", "Si", "Si", "Si", "Si", "Si", "Si", "Si", "Si", "Si", "Si", "Si", "Si", "Si", "Si", "Si", "W", "W", "W", "W", "W", "W", "W", "W", "W", "Si", "Si", "Si", "Si", "Si", "Si", "Si", "Si", "Si"], "cartesian_positions_angstrom": [[-0.429, 5.117, -18.974], [-0.901, 2.01, -18.963], [-4.001, 2.634, -18.954], [-9.824, 7.05, -18.935], [-3.576, 5.811, -18.946], [2.655, 4.503, -18.92], [-6.631, 6.433, -18.934], [-3.08, 8.976, -18.895], [-6.217, 9.596, -18.846], [-1.721, 6.991, -17.724], [1.333, 6.393, -17.76], [-2.2, 3.902, -17.698], [-11.649, 5.815, -17.655], [-8.029, 8.301, -17.65], [-8.446, 5.267, -17.657], [-5.35, 4.541, -17.665], [-4.833, 7.699, -17.672], [0.856, 3.225, -17.63], [-3.912, 2.696, -16.365], [-6.592, 6.527, -16.351], [-3.484, 5.692, -16.345], [-1.082, 2.033, -16.305], [-9.877, 7.096, -16.312], [-0.365, 5.067, -16.297], [2.639, 4.388, -16.238], [-6.988, 9.703, -15.884], [-2.256, 8.58, -15.818], [-4.552, 9.398, -15.734], [-1.786, 1.397, -14.168], [0.036, 5.954, -14.065], [-6.23, 6.539, -14.085], [-10.036, 6.782, -14.071], [-8.058, 11.134, -14.083], [-1.992, 7.305, -13.924], [-3.936, 5.811, -13.959], [-8.209, 5.273, -13.856], [-10.05, 8.524, -12.176], [-6.172, 8.312, -12.157], [-1.865, 2.935, -12.13], [0.091, 4.539, -12.112], [-3.889, 4.463, -12.009], [-8.031, 10.008, -12.003], [-1.937, 8.705, -11.872], [-8.178, 4.166, -11.821], [-1.954, 1.352, -10.105], [-10.062, 7.006, -10.097], [-6.066, 6.875, -10.06], [-1.948, 7.013, -9.993], [0.062, 5.73, -10.042], [-8.023, 11.364, -10.032], [-3.959, 5.723, -10.007], [-8.112, 5.639, -9.97], [-6.044, 8.489, -8.07], [-1.975, 2.846, -8.044], [-10.036, 8.523, -8.051], [-1.986, 8.561, -7.998], [0.025, 4.418, -8.039], [-8.025, 10.079, -8.025], [-3.983, 4.405, -8.018], [-8.054, 4.358, -7.982], [-8.024, 5.692, -6.018], [-6.018, 6.986, -6.018], [-4.012, 5.692, -6.018], [-2.006, 6.986, -6.018], [-12.035, 5.692, -6.018], [-10.03, 6.986, -6.018], [0.0, 5.692, -6.018], [-2.006, 1.294, -6.018], [-6.018, 8.538, -4.012], [-6.018, 2.846, -4.012], [2.006, 2.846, -4.012], [-2.006, 2.846, -4.012], [-8.024, 4.398, -4.012], [-4.012, 4.398, -4.012], [-8.024, 10.09, -4.012], [0.0, 4.398, -4.012], [-8.024, 5.692, -2.006], [-6.018, 6.986, -2.006], [-4.012, 5.692, -2.006], [-2.006, 6.986, -2.006], [-12.035, 5.692, -2.006], [-10.03, 6.986, -2.006], [0.0, 5.692, -2.006], [-2.006, 1.294, -2.006], [-6.018, 8.538, 0.0], [-6.018, 2.846, 0.0], [2.006, 2.846, 0.0], [-2.006, 2.846, 0.0], [-8.024, 4.398, 0.0], [-4.012, 4.398, 0.0], [-8.024, 10.09, 0.0], [0.0, 4.398, 0.0], [-8.024, 5.692, 2.006], [-6.018, 6.986, 2.006], [-4.012, 5.692, 2.006], [-2.006, 6.986, 2.006], [-12.035, 5.692, 2.006], [-10.03, 6.986, 2.006], [0.0, 5.692, 2.006], [-2.006, 1.294, 2.006], [-6.018, 8.538, 4.012], [-6.018, 2.846, 4.012], [2.006, 2.846, 4.012], [-2.006, 2.846, 4.012], [-8.024, 4.398, 4.012], [-4.012, 4.398, 4.012], [-8.024, 10.09, 4.012], [0.0, 4.398, 4.012], [-8.024, 5.692, 6.018], [-6.018, 6.986, 6.018], [-4.012, 5.692, 6.018], [-2.006, 6.986, 6.018], [-12.035, 5.692, 6.018], [-10.03, 6.986, 6.018], [0.0, 5.692, 6.018], [-2.006, 1.294, 6.018], [-7.997, 10.069, 7.914], [-4.013, 4.398, 8.041], [-0.036, 4.359, 8.036], [-7.967, 4.449, 8.064], [-5.947, 8.576, 8.006], [-10.025, 8.565, 8.007], [-1.996, 8.526, 8.044], [-2.055, 2.804, 8.083], [-8.008, 11.502, 9.77], [-7.904, 5.791, 10.068], [-3.965, 5.673, 10.061], [-9.974, 7.0, 9.998], [-5.886, 7.055, 10.029], [-0.069, 5.586, 10.086], [1.926, 6.893, 10.087], [-1.992, 6.969, 10.052], [-7.964, 9.933, 11.422], [-5.808, 8.625, 12.002], [-10.075, 8.53, 11.996], [-0.217, 4.124, 12.004], [-4.024, 4.33, 12.032], [-7.814, 4.621, 12.127], [-2.014, 8.387, 12.152], [-2.245, 2.511, 12.287], [-7.653, 11.077, 13.245], [-0.55, 4.14, 14.311], [-3.795, 4.574, 14.31], [-0.41, 7.056, 14.265], [-7.108, 5.216, 14.321], [-3.242, 7.593, 14.405], [-9.826, 5.849, 14.471], [-6.426, 8.266, 14.449], [-9.473, 8.777, 14.473], [-1.098, 0.741, 14.495], [-2.388, 2.619, 15.444], [-5.543, 3.264, 15.753], [-5.106, 6.38, 15.69], [-7.775, 10.201, 15.712], [-1.972, 5.741, 15.755], [-8.183, 7.043, 15.81], [1.196, 5.162, 15.799], [0.648, 1.99, 15.79], [-4.636, 9.56, 15.835], [-0.16, 7.066, 16.936], [-3.77, 4.523, 16.995], [-0.662, 3.858, 16.983], [-3.317, 7.659, 17.0], [-6.861, 5.148, 17.027], [-10.001, 5.772, 17.036], [-6.427, 8.31, 17.05], [-9.535, 8.96, 17.035], [-1.051, 0.693, 17.068], [-7.756, 10.195, 18.363], [-8.209, 7.037, 18.36], [-4.633, 9.578, 18.347], [1.132, 5.15, 18.324], [0.718, 1.991, 18.337], [-1.956, 5.78, 18.309], [-2.418, 2.623, 18.317], [-5.084, 6.403, 18.322], [-5.532, 3.231, 18.315], [-1.081, 0.724, 19.636], [-9.546, 8.938, 19.664], [-9.993, 5.782, 19.667], [-0.181, 7.047, 19.622], [-0.635, 3.88, 19.633], [-3.301, 7.669, 19.64], [-3.748, 4.508, 19.618], [-6.416, 8.303, 19.662], [-6.862, 5.145, 19.656], [-7.759, 10.199, 20.953], [-8.201, 7.042, 20.961], [-4.635, 9.577, 20.951], [1.149, 5.14, 20.934], [0.71, 1.982, 20.947], [-1.969, 5.779, 20.923], [-2.414, 2.616, 20.926], [-5.084, 6.416, 20.944], [-5.532, 3.252, 20.932], [-1.079, 0.717, 22.266], [-9.547, 8.944, 22.282], [-9.985, 5.777, 22.288], [-0.186, 7.044, 22.25], [-0.631, 3.881, 22.26], [-3.3, 7.677, 22.269], [-3.748, 4.511, 22.26], [-6.417, 8.311, 22.288], [-6.861, 5.145, 22.281], [-2.412, 2.607, 23.548], [1.152, 5.144, 23.557], [0.704, 1.975, 23.568], [-5.526, 3.244, 23.551], [-1.967, 5.781, 23.546], [-4.634, 9.584, 23.57], [-5.081, 6.418, 23.579], [-7.766, 10.21, 23.576], [-8.201, 7.05, 23.596], [-1.076, 0.704, 24.879], [-9.545, 8.918, 24.895], [-9.982, 5.787, 24.898], [-0.192, 7.047, 24.858], [-0.634, 3.876, 24.863], [-3.3, 7.679, 24.888], [-3.756, 4.522, 24.865], [-6.413, 8.317, 24.903], [-6.865, 5.176, 24.9]]}}], "notes_on_the_results": {"notes": ["the search could add or remove atoms at the chemical potentials given, as if from a reservoir, and the interface energy includes what that gained; had the two crystals been their only source, with pure elements left over or the alloy's proportions shifted, the same cells would give 2.04 J/m², or less if those elements reacted in turn"]}, "run_times": ["structure search with the learned potential PET-MAD, 6 runs (194 to 263 atoms): 893 to 1,255 s each on 16 vCPUs (AMD EPYC).", "r²SCAN relaxation in our DFT code, 4 runs (194 to 222 atoms): 282 to 514 s each on 16 vCPUs (AMD EPYC).", "r²SCAN single point in our DFT code (194 atoms): 843 s on 16 vCPUs (AMD EPYC).", "r²SCAN single point in our DFT code, 2 runs (194 to 222 atoms): 161 to 331 s each on 16 vCPUs (AMD EPYC).", "r²SCAN single point in our DFT code (213 atoms): 180 s on 60 vCPUs (Intel Xeon)."]}